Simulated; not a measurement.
{"material": "amorphous SiO₂/largely crystalline HfO₂ with an oxide layer of 75% Sn and 25% Nd", "family": "dipole layers between amorphous silica and largely crystalline hafnia", "design": {"dopant": "Sn", "codopant": "Nd", "share": 25}, "added_cations_1e14_per_cm2": {"Nd": 1.81, "Sn": 5.44}, "method": "Learned potentials made this structure. NEP89 quenched the two films, and PET-MAD relaxed them, and then, with every mass set to 25 u, melted the middle of the stack at 5000 K, held it at 3200 K for 4.5 ps, cooled it to 1400 K in 9 ps and then to 100 K, and relaxed it. r²SCAN in our DFT code at 500 eV (PAW, Γ point, dipole correction) then relaxed it for up to 12 steps, towards 0.12 eV/Å. Atoms tagged 0 stayed where the potentials put them, and those tagged 2 moved as one body. The undoped stacks' and crystalline oxides' values were calculated beforehand in our DFT code, with the same PAW files. A threshold shift is the vacuum step of a blank, which is the same stack with a layer of HfO₂, less this stack's. The learned potential is poor for open 4f shells, so it melted La in place of Nd, and only the DFT relaxation tells the two apart. There Nd is trivalent, with its 4f electrons held in the core, so their levels are left out of the gap.", "check_against_measurements": "This method missed its check: for six elements, differences between mean shifts were 0.32 V off, where 0.25 was allowed and predicting no change gives 0.44. That supports a large change's direction, and not its size. The other quantities are unchecked. No measured shift was compared for Nd. No measured shift was compared for Sn.", "limits": "There is no silicon channel, gate metal or fixed charge, and the layer was put at the interface by hand. The potentials have no explicit long-range electrostatics. PET-MAD's energies favour large dipoles more than r²SCAN's do, so it probably exaggerates differences between layers. The slab's free faces can set its gap. The melt's height is fixed by an assumed volume for each oxide, which the added thickness mostly repeats.", "note": "This is one small glass. Its step scatters from glass to glass by 0.6 to 1.2 V, depending on the layer, so only the mean of many is a prediction. A state's shares are as our DFT code divides it among the atoms, and another division would give other shares.", "caution": "Some of these results are doubtful; see the notes after them.", "zero_of_the_shifts": "The blank only adds HfO₂ to HfO₂, which should shift nothing, yet its vacuum step lies 0.26 ± 0.05 V from that of the stack with no layer, for an unknown cause. So the zero of these shifts is unsure by about that much, and those from the blank were mostly more negative than the measured ones. This layer's mean shift is negative from the blank and positive from the stack with no layer, so the calculation doesn't show which way it moves a threshold.", "threshold_shift_of_all_cells_V": {"mean": -0.174, "standard_error": 0.07, "cells": 122, "mean_from_the_stack_with_no_layer": 0.072}, "left_out_of_the_mean_because": "the gap was under 0.2 eV", "r2SCAN": {"vacuum_step_hafnia_less_silica_eV": -1.294, "slab_gap_eV": 0.052, "highest_filled_state_shares": {"O": 0.95, "Si": 0.0, "Hf": 0.05, "Sn": 0.0, "Nd": 0.0}, "lowest_empty_state_shares": {"O": 0.96, "Si": 0.0, "Hf": 0.03, "Sn": 0.01, "Nd": 0.0}, "threshold_shift_V": 0.203, "largest_force_left_eV_per_angstrom": 0.102, "dopants": {"Nd": {"effective_coordination_number": 4.93, "oxygen_bond_angstrom": 2.354, "share_of_its_oxygens_on_Si": 0.75, "share_of_its_oxygens_on_Hf": 0.42}, "Sn": {"effective_coordination_number": 4.67, "oxygen_bond_angstrom": 2.057, "share_of_its_oxygens_on_Si": 0.33, "share_of_its_oxygens_on_Hf": 0.74}}, "Si_O_Si_bridges": 38, "oxygens_on_one_Si": 20, "O_O_bonds": 0}, "structure_from_the_learned_potentials": {"cell_angstrom": [10.5, 10.5, 30.0], "elements": "O O O Si O O Si Si O O O O O O Si O O Si Si O O O Si O O Si Si Si Si O O O Si Si O O O O O O O O O Si O Si O O O O O O Si Si Si O Si O Si O Si O O Si O Si Si O O O O O O O Hf Hf O O O Hf O O O Hf O Hf Hf O O O O Hf O Hf O O Hf O Hf O Hf O O Hf O Hf O O O O O O Hf O O O O Hf Hf Hf O O O O O Hf O Hf O O O Hf Hf Hf O O Hf O Hf O O O O O Sn O O O Sn O O Sn O Sn O O Nd O Sn O O O Sn O Nd O O", "tags": "01010100010011000111100111110000001010000111001100110011100000001111001121211112211112222111111121111222212212222111221122211112121121122122112111111111111111111111111", "positions_angstrom": [[1.491, 1.993, 9.054], [3.702, 2.368, 10.536], [9.067, 2.102, 5.548], [5.217, 4.726, 12.746], [9.126, 8.83, 7.706], [1.938, 3.273, 15.33], [10.117, 4.784, 8.43], [3.852, 3.66, 6.717], [1.049, 8.034, 7.773], [2.715, 7.116, 10.359], [8.272, 7.332, 5.706], [5.706, 0.946, 8.275], [7.477, 2.074, 10.007], [0.377, 10.072, 9.322], [5.2, 6.271, 7.332], [8.322, 10.027, 5.511], [3.523, 3.583, 8.277], [0.942, 0.839, 10.17], [2.343, 9.186, 15.138], [3.311, 1.67, 13.062], [6.904, 9.069, 12.198], [2.605, 4.09, 5.805], [10.39, 8.672, 8.708], [2.25, 0.317, 11.016], [8.154, 6.272, 11.525], [7.214, 1.639, 14.781], [5.936, 9.599, 11.018], [9.608, 6.436, 10.812], [1.323, 4.971, 6.179], [8.034, 4.657, 5.902], [4.728, 7.453, 6.326], [4.507, 6.543, 8.779], [7.152, 0.854, 9.026], [3.943, 8.838, 6.622], [2.121, 4.464, 10.414], [4.949, 4.838, 6.627], [9.79, 4.949, 10.004], [9.481, 3.463, 7.726], [6.614, 1.457, 5.829], [8.233, 0.871, 7.807], [0.058, 4.29, 5.44], [7.036, 9.989, 9.879], [2.888, 0.251, 15.418], [3.86, 7.838, 9.457], [1.112, 4.947, 7.808], [1.286, 8.006, 6.16], [10.258, 1.331, 11.206], [4.959, 0.294, 11.494], [4.82, 10.1, 6.195], [6.773, 6.34, 7.593], [7.508, 3.059, 15.46], [9.801, 7.722, 9.867], [9.26, 3.594, 6.109], [5.319, 1.043, 6.685], [2.668, 3.138, 9.571], [4.326, 4.266, 14.076], [3.567, 1.139, 11.586], [9.29, 6.03, 7.79], [9.034, 8.709, 6.081], [0.013, 8.662, 5.432], [8.076, 6.075, 6.709], [2.578, 8.879, 5.771], [1.52, 6.485, 5.682], [8.101, 0.973, 6.184], [7.94, 0.445, 15.604], [2.859, 5.717, 11.256], [7.989, 4.205, 16.491], [0.347, 6.461, 11.78], [3.565, 8.89, 8.201], [4.25, 2.17, 6.289], [4.95, 8.453, 10.463], [5.612, 1.357, 14.849], [6.916, 5.342, 23.862], [3.948, 9.877, 18.176], [4.204, 5.58, 23.962], [2.284, 0.349, 17.601], [7.931, 5.559, 15.636], [3.654, 2.051, 17.085], [8.649, 1.787, 18.548], [4.32, 1.677, 24.001], [8.228, 0.228, 24.004], [7.31, 3.873, 20.689], [2.358, 7.275, 18.378], [7.181, 8.727, 19.366], [2.424, 6.98, 20.95], [6.985, 7.27, 23.175], [1.421, 3.536, 22.392], [5.282, 7.292, 24.395], [0.001, 3.46, 23.981], [4.37, 5.09, 11.401], [1.485, 4.288, 17.968], [5.792, 6.088, 18.159], [1.535, 9.581, 19.161], [0.686, 6.794, 13.692], [8.204, 1.461, 21.653], [5.169, 7.768, 19.316], [9.578, 9.05, 23.797], [2.319, 3.982, 20.594], [0.76, 4.764, 15.959], [9.194, 7.544, 13.897], [0.121, 2.747, 18.449], [8.044, 8.028, 24.568], [8.331, 6.153, 22.031], [9.194, 5.079, 23.555], [5.711, 1.926, 22.568], [3.565, 2.261, 14.954], [2.734, 2.086, 22.919], [4.914, 5.367, 22.147], [9.609, 8.997, 16.528], [2.349, 4.992, 23.399], [2.998, 10.469, 24.161], [8.503, 8.983, 22.086], [6.406, 3.848, 22.413], [7.002, 7.782, 17.384], [3.263, 9.562, 21.658], [10.39, 5.046, 14.226], [10.277, 6.739, 24.041], [4.193, 8.906, 23.631], [0.38, 8.101, 18.054], [7.157, 1.868, 19.887], [4.651, 3.627, 24.476], [5.512, 10.487, 24.121], [8.039, 3.267, 23.46], [7.046, 4.443, 17.791], [0.055, 6.493, 19.49], [8.955, 5.454, 20.245], [6.943, 10.281, 17.99], [9.405, 1.772, 23.338], [4.084, 5.001, 18.85], [0.226, 0.322, 23.949], [9.162, 9.082, 18.971], [8.458, 7.442, 15.948], [6.848, 0.087, 22.496], [3.31, 8.618, 19.694], [3.769, 8.368, 14.914], [2.897, 7.32, 23.857], [1.707, 0.19, 22.428], [6.63, 10.446, 20.442], [1.313, 6.797, 22.65], [5.818, 8.741, 22.228], [0.442, 1.736, 21.859], [0.082, 5.158, 21.967], [0.855, 8.766, 22.764], [5.251, 2.326, 19.626], [8.885, 0.125, 17.402], [10.282, 6.603, 16.724], [5.62, 6.263, 13.326], [1.953, 1.836, 19.065], [2.049, 5.636, 19.447], [1.311, 8.771, 13.987], [4.93, 6.224, 16.411], [3.92, 6.315, 14.738], [8.012, 1.562, 13.295], [7.341, 7.351, 13.093], [6.473, 3.834, 12.437], [0.249, 0.985, 17.292], [5.568, 9.614, 16.233], [6.88, 8.224, 14.822], [3.593, 3.041, 18.896], [9.57, 3.818, 16.897], [2.021, 6.236, 15.305], [7.504, 6.608, 19.514], [9.297, 10.464, 12.765], [2.59, 6.163, 12.817], [8.41, 3.259, 11.584], [1.674, 9.041, 16.616], [9.842, 3.711, 19.906]]}, "structure_after_r2SCAN": {"cell_angstrom": [10.5, 10.5, 30.0], "elements": "O O O Si O O Si Si O O O O O O Si O O Si Si O O O Si O O Si Si Si Si O O O Si Si O O O O O O O O O Si O Si O O O O O O Si Si Si O Si O Si O Si O O Si O Si Si O O O O O O O Hf Hf O O O Hf O O O Hf O Hf Hf O O O O Hf O Hf O O Hf O Hf O Hf O O Hf O Hf O O O O O O Hf O O O O Hf Hf Hf O O O O O Hf O Hf O O O Hf Hf Hf O O Hf O Hf O O O O O Sn O O O Sn O O Sn O Sn O O Nd O Sn O O O Sn O Nd O O", "tags": "01010100010011000111100111110000001010000111001100110011100000001111001121211112211112222111111121111222212212222111221122211112121121122122112111111111111111111111111", "positions_angstrom": [[1.491, 1.993, 9.054], [3.736, 2.312, 10.496], [9.067, 2.102, 5.548], [5.378, 4.624, 12.651], [9.126, 8.83, 7.706], [2.139, 2.964, 15.261], [10.117, 4.784, 8.43], [3.852, 3.66, 6.717], [1.049, 8.034, 7.773], [2.789, 7.088, 10.39], [8.272, 7.332, 5.706], [5.706, 0.946, 8.275], [7.504, 2.08, 9.984], [0.362, 10.075, 9.322], [5.2, 6.271, 7.332], [8.322, 10.027, 5.511], [3.523, 3.583, 8.277], [1.006, 0.814, 10.126], [2.639, 8.977, 15.023], [3.366, 1.548, 12.996], [6.898, 8.984, 12.249], [2.605, 4.09, 5.805], [10.39, 8.672, 8.708], [2.312, 0.237, 10.936], [8.236, 6.234, 11.529], [7.45, 1.46, 14.649], [6.008, 9.545, 11.014], [9.68, 6.414, 10.808], [1.323, 4.971, 6.179], [8.034, 4.657, 5.902], [4.728, 7.453, 6.326], [4.507, 6.543, 8.779], [7.152, 0.854, 9.026], [3.943, 8.838, 6.622], [2.192, 4.423, 10.42], [4.949, 4.838, 6.627], [9.816, 4.915, 10.011], [9.481, 3.463, 7.726], [6.614, 1.457, 5.829], [8.233, 0.871, 7.807], [0.058, 4.29, 5.44], [7.11, 9.988, 9.903], [3.22, 0.023, 15.305], [3.886, 7.844, 9.453], [1.112, 4.947, 7.808], [1.286, 8.006, 6.16], [10.375, 1.347, 11.211], [5.032, 0.252, 11.462], [4.82, 10.1, 6.195], [6.773, 6.34, 7.593], [7.612, 2.777, 15.528], [9.834, 7.714, 9.881], [9.26, 3.594, 6.109], [5.319, 1.043, 6.685], [2.695, 3.106, 9.557], [4.515, 4.106, 14.0], [3.628, 1.056, 11.505], [9.29, 6.03, 7.79], [9.034, 8.709, 6.081], [0.013, 8.662, 5.432], [8.076, 6.075, 6.709], [2.578, 8.879, 5.771], [1.52, 6.485, 5.682], [8.101, 0.973, 6.184], [8.155, 0.214, 15.427], [3.004, 5.651, 11.203], [8.266, 3.946, 16.41], [0.461, 6.416, 11.717], [3.565, 8.89, 8.201], [4.25, 2.17, 6.289], [5.016, 8.43, 10.429], [5.852, 1.131, 14.632], [7.263, 5.087, 23.703], [4.245, 9.613, 17.998], [4.551, 5.324, 23.803], [2.586, 0.106, 17.45], [8.23, 5.247, 15.481], [3.986, 1.81, 16.954], [8.854, 1.487, 18.32], [4.668, 1.422, 23.842], [8.575, -0.027, 23.845], [7.643, 3.673, 20.531], [2.687, 7.016, 18.222], [7.482, 8.486, 19.323], [2.734, 6.706, 20.769], [7.332, 7.015, 23.016], [1.769, 3.28, 22.234], [5.629, 7.037, 24.236], [0.349, 3.204, 23.822], [4.523, 5.01, 11.321], [1.738, 4.019, 17.834], [6.054, 5.766, 18.12], [1.852, 9.316, 19.035], [0.919, 6.641, 13.597], [8.541, 1.228, 21.498], [5.518, 7.52, 19.196], [9.925, 8.795, 23.638], [2.654, 3.703, 20.42], [1.041, 4.514, 15.82], [9.376, 7.373, 13.829], [0.402, 2.452, 18.256], [8.391, 7.773, 24.409], [8.678, 5.897, 21.872], [9.541, 4.824, 23.397], [6.058, 1.671, 22.409], [3.823, 2.118, 14.818], [3.082, 1.831, 22.761], [5.261, 5.111, 21.988], [9.896, 8.713, 16.429], [2.697, 4.737, 23.24], [3.346, 10.213, 24.002], [8.85, 8.728, 21.928], [6.753, 3.593, 22.255], [7.578, 7.227, 17.531], [3.61, 9.299, 21.482], [10.683, 4.859, 14.102], [10.624, 6.484, 23.882], [4.54, 8.651, 23.472], [0.698, 7.876, 17.945], [7.509, 1.714, 19.765], [4.998, 3.372, 24.317], [5.859, 10.232, 23.963], [8.386, 3.011, 23.301], [7.414, 4.227, 17.764], [0.354, 6.202, 19.291], [9.352, 5.121, 20.13], [7.23, 9.712, 17.711], [9.752, 1.516, 23.179], [4.37, 4.697, 18.691], [0.573, 0.067, 23.79], [9.483, 8.84, 18.866], [8.794, 7.11, 15.829], [7.195, -0.169, 22.337], [3.638, 8.358, 19.54], [4.073, 8.164, 14.855], [3.244, 7.065, 23.698], [2.054, -0.065, 22.269], [7.0, 10.252, 20.241], [1.661, 6.542, 22.491], [6.166, 8.486, 22.069], [0.782, 1.477, 21.709], [0.403, 4.888, 21.768], [1.203, 8.511, 22.605], [5.581, 2.08, 19.489], [9.129, -0.154, 17.196], [10.582, 6.345, 16.597], [5.767, 6.148, 13.29], [2.241, 1.562, 18.902], [2.372, 5.358, 19.268], [1.608, 8.592, 13.875], [5.28, 5.986, 16.364], [4.198, 6.127, 14.739], [8.3, 1.538, 13.22], [7.466, 7.293, 13.089], [6.642, 3.742, 12.404], [0.511, 0.692, 17.146], [5.725, 9.612, 15.972], [7.086, 7.98, 14.948], [3.889, 2.742, 18.789], [9.848, 3.53, 16.74], [2.306, 6.018, 15.279], [7.822, 6.348, 19.489], [9.638, 10.497, 12.716], [2.753, 6.023, 12.774], [8.538, 3.207, 11.482], [1.956, 8.811, 16.489], [10.115, 3.34, 19.761]]}, "notes_on_the_results": {"known_limit": "Where our DFT code holds a lanthanide's 4f shell in the core, it uses pslibrary's PAW files with an added f projector. That projector was set by agreement with VASP, so a repeat in VASP isn't wholly independent. "}, "run_times": ["melt and quench of 2 cells with the learned potential PET-MAD, 64 runs (167 atoms): 2,183 to 5,127 s each on 4 vCPUs (AMD EPYC, Intel Xeon).", "r²SCAN relaxation in our DFT code, 128 runs (167 atoms): 126 to 1,354 s each on 16 vCPUs (AMD EPYC, Intel Xeon).", "HSE06 single point in our DFT code, 3 runs (167 atoms): 932 to 1,155 s each on 16 vCPUs (Intel Xeon)."]}